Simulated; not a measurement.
{"formula": "MnWO4", "space_group": "P2/c", "property": "the gap and the moments in a hybrid functional", "method": {"name": "a hybrid functional, starting from the crystal as relaxed in r²SCAN+U (U = 1.7 eV on Mn and 3 eV on W)", "program": "dft", "settings": {"hybrid": "PBE0"}, "run_in": "PBE0", "as_run": ["The DFT code calculated the crystal as relaxed in r²SCAN+U, with no atom moved and in its magnetic order, in PBE0, which has 25% exact exchange at every range, with the rest of exchange and correlation from PBE."], "in_general": "Bands and any moments are made self-consistent in the hybrid from the ground state's magnetic order, with atoms held and without spin–orbit coupling. The less a crystal screens, the more exact exchange it needs. In our tests against 125 nonmagnetic solids' measured gaps, HSE06 was mostly nearer where PBE0 gave under 5 eV, which averaged 0.5 too wide. PBE0 was nearer above. Beyond 6.5 eV both fell short. The DFT code gives the levels and the moments, and our own scripts find the band edges among them."}, "notes": ["The DFT code calculated the crystal as relaxed in r²SCAN+U, with no atom moved and in its magnetic order, in PBE0, which has 25% exact exchange at every range, with the rest of exchange and correlation from PBE."], "values": {"band_gap_by_PBE0_in_eV": 4.11}, "structure": {"cell": {"a": 4.824, "b": 5.771, "c": 5, "beta": 91.1}, "sites": [["Mn", "2e", 0, 0.1816, 0.25], ["W", "2f", 0.5, 0.6799, 0.25], ["O", "4g", 0.2483, 0.1263, 0.6048], ["O", "4g", 0.2898, 0.3969, 0.0578]], "relaxed_in": "r²SCAN+U (U = 1.7 eV on Mn and 3 eV on W)", "starting_structure": "a measured one from the Crystallography Open Database"}, "notes_on_the_results": {"notes": ["Band gap (PBE0): 4.11 eV, indirect. The least direct gap is 4.22 eV. That is in the zone of the magnetic cell, which is twice as large as the crystal's primitive cell and folds its bands. r²SCAN+U's own gap is 2.58 eV, and its least direct gap is 2.68 eV.", "Moments in PBE0: Mn 4.20 (4.18 before) μB, with a net moment of 0.00 μB per formula unit."]}, "run_times": {"this_calculation": ["PBE0 single point with band energies (24 atoms, 24 k-points, bands at 8 k-points, spin-polarised): 4.7 min on 16 vCPUs (AMD EPYC)."]}}